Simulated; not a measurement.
{"formula": "CaLa6Mg5", "space_group": "Cmmm", "property": "electric field gradients and quadrupole couplings", "method": {"name": "r²SCAN", "program": "dft", "known_error": "In our tests on 74 crystals, 83 quadrupole couplings of various elements lay typically 10% from the measured ones, and within 25% four times in five, though small ones can be far off."}, "notes": ["The gradients are for atoms at rest. Vzz is the tensor's principal value of largest size. A coupling is the size of eQVzz/h, for the isotope's tabulated quadrupole moment Q (Stone, IAEA, INDC(NDS)-0833, 2021). A site's number counts its element's sites in the structure's order."], "caution": "Some of these results are doubtful; see the notes after them.", "structure": {"cell": {"a": 5.686, "b": 17.119, "c": 8.056}, "sites": [["Ca", "2a", 0, 0, 0], ["La", "4l", 0, 0.5, 0.2657], ["La", "8n", 0, 0.1719, 0.2587], ["Mg", "2d", 0, 0, 0.5], ["Mg", "4i", 0, 0.3388, 0], ["Mg", "4j", 0, 0.3351, 0.5]], "relaxed_in": "r²SCAN", "starting_structure": "a calculated one from the Alexandria database"}, "values": {"sites": {"Ca": {"Vzz_1e21_V_per_m2": 0.46, "asymmetry": 0.49, "isotope": "43Ca", "quadrupole_coupling_size_MHz": 0.453, "highest_NQR_line_MHz": 0.095}, "La1": {"Vzz_1e21_V_per_m2": -4.35, "asymmetry": 0.37, "Vzz_axis": "along b", "isotope": "139La", "quadrupole_coupling_size_MHz": 21.7, "highest_NQR_line_MHz": 4.58}, "La2": {"Vzz_1e21_V_per_m2": 3.34, "asymmetry": 0.33, "Vzz_axis": "along its bonds to Ca and Mg", "isotope": "139La", "quadrupole_coupling_size_MHz": 16.6, "highest_NQR_line_MHz": 3.53}, "Mg1": {"Vzz_1e21_V_per_m2": -0.48, "asymmetry": 0.43, "isotope": "25Mg", "quadrupole_coupling_size_MHz": 2.3, "highest_NQR_line_MHz": 0.666}, "Mg2": {"Vzz_1e21_V_per_m2": 0.25, "asymmetry": 0.07, "isotope": "25Mg", "quadrupole_coupling_size_MHz": 1.19, "highest_NQR_line_MHz": 0.357}, "Mg3": {"Vzz_1e21_V_per_m2": 0.07, "asymmetry": 0.77, "isotope": "25Mg", "quadrupole_coupling_size_MHz": 0.333, "highest_NQR_line_MHz": 0.092}}}, "ground_state": {"method": "r²SCAN", "program": "dft", "energy_above_hull_meV_per_atom": 26, "magnetic_order": "none"}, "notes_on_the_results": {"notes": ["At Ca, Mg1, Mg2 and Mg3, a coarser mesh of k-points may change the gradient by up to a quarter, or by 0.04 × 10²¹ V/m² where it is small."]}, "run_times": {"this_property": ["r²SCAN single point with electric field gradients, 2 runs (12 atoms): 9 s (216 k-points) and 20 s (480 k-points) on 16 vCPUs (AMD EPYC)."]}}